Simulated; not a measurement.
{"formula": "Sc5Ru4Au", "space_group": "P4/mmm", "property": "electric field gradients and quadrupole couplings", "method": {"name": "r²SCAN", "program": "dft", "known_error": "These runs use's own PAW data, which differ from the ground state's."}, "notes": ["The gradients are for atoms at rest. Vzz is the tensor's principal value of largest size. A coupling is the size of eQVzz/h, for the isotope's tabulated quadrupole moment Q (Stone, IAEA, INDC(NDS)-0833, 2021). A site's number counts its element's sites in the structure's order.", "Spin–orbit coupling is left out, which can move the gradients at and beside Au. In our tests it moved some heavy elements' by next to nothing, and Bi's in Bi₂Se₃ by over half."], "structure": {"cell": {"a": 3.232, "c": 16.122}, "sites": [["Sc", "1a", 0, 0, 0], ["Sc", "2g", 0, 0, 0.195], ["Sc", "2g", 0, 0, 0.3875], ["Ru", "2h", 0.5, 0.5, 0.0993], ["Ru", "2h", 0.5, 0.5, 0.2984], ["Au", "1d", 0.5, 0.5, 0.5]], "relaxed_in": "r²SCAN", "starting_structure": "a calculated one from the Open Quantum Materials Database"}, "values": {"sites": {"Sc1": {"Vzz_1e21_V_per_m2": 0.14, "asymmetry": 0.0, "isotope": "45Sc", "quadrupole_coupling_size_MHz": 0.753, "highest_NQR_line_MHz": 0.161}, "Sc2": {"Vzz_1e21_V_per_m2": 0.11, "asymmetry": 0.0, "isotope": "45Sc", "quadrupole_coupling_size_MHz": 0.602, "highest_NQR_line_MHz": 0.129}, "Sc3": {"Vzz_1e21_V_per_m2": 1.61, "asymmetry": 0.0, "isotope": "45Sc", "quadrupole_coupling_size_MHz": 8.56, "highest_NQR_line_MHz": 1.84}, "Ru1": {"Vzz_1e21_V_per_m2": -1.24, "asymmetry": 0.0, "isotope": "101Ru", "quadrupole_coupling_size_MHz": 13.8, "highest_NQR_line_MHz": 4.15}, "Ru2": {"Vzz_1e21_V_per_m2": 2.94, "asymmetry": 0.0, "isotope": "101Ru", "quadrupole_coupling_size_MHz": 32.6, "highest_NQR_line_MHz": 9.79}, "Au": {"Vzz_1e21_V_per_m2": -21.0, "asymmetry": 0.0, "Vzz_axis": "along c (towards a neighbouring Ru)", "isotope": "197Au", "quadrupole_coupling_size_MHz": 278, "highest_NQR_line_MHz": 139}}}, "ground_state": {"method": "r²SCAN", "program": "dft", "energy_above_hull_meV_per_atom": 5, "magnetic_order": "none"}, "notes_on_the_results": {"notes": ["By Löwdin's projections in the DFT code, Au's d orbitals hold 9.61 electrons, and dxy + dx²−y² − (dxz + dyz)/2 − dz² is +0.04, with z along the axis of Vzz. These counts move charge from anions to cations, so they compare only between sites with like neighbours, and to about 0.03 electron. A positive imbalance makes Vzz more positive, but uneven p orbitals, which aren't counted, often outweigh it.", "The gradient at Au is less sure than the known error says. Those of linear gold(I) were 11 to 38% too small, and those of square-planar gold(III) up to 1.9 mm/s off, most of all where the measured one is near zero.", "At Sc1, Sc2, Sc3, Ru1 and Ru2, a coarser mesh of k-points may change the gradient by up to a quarter, or by 0.04 × 10²¹ V/m² where it is small."]}, "run_times": {"this_property": ["r²SCAN single point with electric field gradients (10 atoms, 2,352 k-points): 2.6 min on 4 vCPUs (Intel Xeon).", "r²SCAN single point with electric field gradients on a coarser k-mesh as a check (10 atoms, 1,176 k-points): 65 s on 4 vCPUs (Intel Xeon).", "r²SCAN single point (10 atoms, 512 k-points): 27 s on 4 vCPUs (AMD EPYC).", "Together these used 16 vCPU-minutes."]}}